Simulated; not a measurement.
{"formula": "K2La2IrO7", "space_group": "R-3c", "property": "refractive index and optical absorption", "method": {"name": "r²SCAN by independent particles, moved to HSE06's gap, without excitons, local fields, phonons or spin–orbit coupling", "program": "dft", "known_error": "We have no test on magnets, and in our tests on 54 other crystals with direct gaps over 1.2 eV, it missed the refractive index measured below the gap by 3% on average."}, "notes": ["Spin–orbit coupling, which is left out, may change the gap and this spectrum.", "The onsets share the error of HSE06's gap. In our one test on a magnet of a 4d or 5d metal HSE06's gap was about 2 eV wider than the measured one, and in 44 magnetic insulators of 3d metals it missed by 0.7 eV on average.", "The remaining notes are on the crystal's structure and ground state.", "With spin–orbit coupling a gap in r²SCAN is usually too narrow, so it needn't be nearer the real one than the gap without.", "The magnetic orders were compared without spin–orbit coupling, which is strong on Ir, and can change which is lowest.", "r²SCAN can choose the wrong magnetic order, or give one to a crystal that really has none."], "caution": "Some of these results are doubtful; see the notes after them.", "values": {"refractive_index_at_long_wavelengths": 2.21, "electronic_permittivity": 4.87, "refractive_index_at_589_nm": 2.48, "refractive_index_at_589_nm_by_polarisation": {"across c": 2.55, "along c": 2.34}, "birefringence_at_long_wavelengths": 0.1, "birefringence_at_589_nm": 0.268, "abbe_number": null, "onset_of_direct_absorption_at_1_per_μm_eV": 2.29, "onset_above_band_gap_eV": 0.09, "onset_of_direct_absorption_at_10_per_μm_eV": 2.41, "direct_absorption_at_589_nm_per_μm": 0, "efficiency_of_an_ideal_solar_cell_0.5_μm_thick_by_direct_absorption_percent": 16.2}, "structure": {"cell": {"a": 5.718, "c": 38.526}, "sites": [["K", "12c", 0, 0, 0.087], ["La", "12c", 0, 0, 0.1915], ["Ir", "6b", 0, 0, 0], ["O", "6a", 0, 0, 0.25], ["O", "36f", 0.0159, 0.4417, 0.1941]], "relaxed_in": "r²SCAN", "starting_structure": "a guess, made by putting other elements into another crystal's structure, and relaxing or resizing it with learned potentials"}, "ground_state": {"method": "r²SCAN", "program": "dft", "energy_above_hull_meV_per_atom": 0, "magnetic_order": "antiferromagnetic"}, "notes_on_the_results": {"notes": ["Every transition is moved up by 1.16 eV, which makes the least direct gap 2.22 eV, as in HSE06. The band gap in HSE06 is 2.20 eV, and without phonons nothing is absorbed between the two.", "The transition across r²SCAN's least direct gap is weak: its Kane energy 2|p|²/m is 0.01 eV, as a mean over polarisations. Several states lie at each end, and the Kane energy is summed over those at one end. No transition at that point up to 3.0 eV higher has a mean Kane energy of 1 eV.", "The polarisations' onsets lie close together: their spread, from where one reaches 1 per μm to where all do, is 0.02 eV.", "Up to 9 eV, the mean ε₂, smoothed by 0.1 eV, has 5 peaks, of which the lowest in energy and the most prominent are 2.7 at 2.5 eV, 4.5 at 3.3 eV, 3.7 at 4.2 eV and 6.6 at 7.4 eV.", "The mean index doesn't rise from 656 nm to 486, where it is 2.38 and 1.93, so it has no Abbe number.", "Sunlight (AM1.5G) offers 10.7 mA/cm² above the band gap of 2.20 eV, of which a film 500 nm thick on a mirror, with no reflection at its front, absorbs 9.3. With only the radiative loss of a perfect absorber with that gap, a film's efficiency would be 16.2%. That is as uncertain as the absorption near the edge.", "The shift exceeds the gap that it corrects, so the strength of the absorption near the edge is uncertain. Where that absorption is strong, the index is uncertain too, even at long wavelengths. In a magnet one shift for all transitions is crude, and those within an ion's own shell, which colour many such crystals, are missing. If p, d or f levels of Ir form a band edge, spin–orbit coupling mixes them, which can brighten a weak or forbidden transition, though not one that parity forbids. r²SCAN misplaces the f levels of La, so the transitions from or to them are unreliable.", "The order of its spins splits polarisations that the given structure makes alike, so the spread of the onsets is unsure, and the birefringence may owe something to that order.", "The remaining notes are on the crystal's structure and ground state.", "The ground state's band edges weren't searched for again with spin–orbit coupling, so its gap with that may be too wide.", "Without a U, the gap in r²SCAN of a compound with moments on an open d shell can be several times too narrow."]}, "run_times": {"this_property": ["HSE06 single point with band energies (48 atoms, 12 k-points, bands at 7 k-points, spin-polarised): 2.4 min on 32 vCPUs (Intel Xeon).", "r²SCAN single point with independent-particle optics (48 atoms, 72 k-points, 465 bands, k·p interpolation between the k-points, spin-polarised): 3.3 min on 16 vCPUs (AMD EPYC).", "r²SCAN single point with independent-particle optics (48 atoms, 72 k-points, 1 k-point for the optics, 178 empty bands, spin-polarised): 3.5 min on 16 vCPUs (Intel Xeon).", "Together these used 3.1 vCPU-hours."]}}